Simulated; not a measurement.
{"formula": "Sr3CaMn2O8", "space_group": "P4mm", "property": "lattice thermal conductivity", "of": {"temperature_K": 600}, "method": {"name": "the phonons' Boltzmann equation with three-phonon, four-phonon and isotope scattering but none by spins, and wave-like tunnelling between branches, on forces from r²SCAN+U", "program": "The DFT code, phono3py 4.13 and FourPhonon 1.3, with our own scripts for the force constants", "known_error": "In our tests near 300 K, some in PBEsol, crystals that were too anharmonic for this method or had imaginary modes came out at 0.3 to 4 times the measured value."}, "notes": ["Sr and Ca are ordered here on sites with like surroundings, over which a real sample may mix them at random. The conductivity is the ordered model's. Scattering by disorder is left out, so the disordered alloy's may be several times lower, above all where it mixes unlike masses.", "An element's sites are numbered in the order in which the structure lists them.", "Wavevectors q are in the reciprocal axes of the conventional cell.", "The remaining notes are on the crystal's structure and ground state.", "In our tests on oxides, the gap in r²SCAN with a U missed measured ones by 0.5 eV on average, and was about as often too wide as too narrow.", "r²SCAN+U can choose the wrong magnetic order, or give one to a crystal that really has none."], "caution": "Some of these results are doubtful; see the notes after them.", "structure": {"cell": {"a": 3.765, "c": 12.336}, "sites": [["Sr", "1a", 0, 0, 0], ["Sr", "1a", 0, 0, 0.292], ["Sr", "1b", 0.5, 0.5, 0.5061], ["Ca", "1b", 0.5, 0.5, 0.7916], ["Mn", "1a", 0, 0, 0.6535], ["Mn", "1b", 0.5, 0.5, 0.1448], ["O", "1a", 0, 0, 0.4952], ["O", "1a", 0, 0, 0.8066], ["O", "1b", 0.5, 0.5, 0.3029], ["O", "1b", 0.5, 0.5, 0.9855], ["O", "2c", 0.5, 0, 0.1457], ["O", "2c", 0.5, 0, 0.6557]], "relaxed_in": "r²SCAN+U (U = 1.7 eV on Mn)", "starting_structure": "a calculated one from the Materials Project"}, "values": {"conductivity_W_per_m_K": null}, "ground_state": {"method": "r²SCAN+U", "program": "dft", "energy_above_hull_meV_per_atom": 14, "magnetic_order": "antiferromagnetic"}, "notes_on_the_results": {"notes": ["The conductivity isn't settled, since at 600 K the calculated widths of its phonons are on average 11.2% of their frequencies, and we trust this perturbation theory only up to 8%. Without four-phonon scattering, whose calculated rates are unsure once they are so high, the mean width would be 6.8%. The fitted force constants give no imaginary phonon.", "The solution itself came to 2.39 W/(m K), as a mean over directions. That and the figures below may be far off, and count as no values. In our tests, crystals that were too anharmonic mostly came out at 0.4 to 0.9 times their measured conductivities, but CuI at 4 times. The force constants were fitted to the forces in 50 randomly displaced supercells, with Born charges found by perturbation theory with PBEsol+U, on the crystal as relaxed in that, with a U of 3.9 eV on Mn.", "By direction, the solution came to 2.81 W/(m K) in the plane of a and b, and 1.56 along c.", "The forces are those of the antiferromagnetic state that was calculated, at 0 K. Its spins then have less symmetry than the crystal, so the fit averages the force constants over their domains, and misses the harmonic forces by 1.3%. Heat that the spins carry is left out, and so is their scattering of phonons. That scattering would lower the lattice's part, above all where the spins are disordered. In our test at 300 K, MnF₂, MnO and MnTe, and NiO and Fe₂O₃ with a U, came out at 0.7 to 1.4 times their measured conductivities, but Cr₂O₃ at 3.4 times.", "The heat capacity is 3.12 MJ/(m³ K). In displacements as large as classical thermal motion's, the cubic forces are 20% of the harmonic ones. The strongest bonds set that figure, which says little of a loosely held atom. Over all the modes, most of which carry little heat, the phonons' widths are on average 11.2% of their frequencies, and would be 6.8% without four-phonon scattering. Four-phonon collisions make 19% of the scattering of those that carry the heat.", "Half of the heat is carried by phonons below 88 cm⁻¹, and nine tenths below 429, in a spectrum that reaches 809. Half is carried by free paths of over 5.1 nm, in modes that hold 1.1% of the heat capacity. Half is carried by phonons that are faster than 3.6 km/s, and half by those that live longer than 1.5 ps. These medians follow whichever modes still carry the heat, so more scattering can raise them.", "By frequency, in steps of 100 cm⁻¹ from zero, the shares of the heat are 56, 12, 8, 10, 6 and 4%, with 3% above 600. By branch, counted from the lowest at each wavevector, the first 6 carry 16, 18, 17, 6, 7 and 1%, and the other 36 together 35%.", "These are the 8 modes with the largest shares of the heat on this mesh of 507 wavevectors, each with its number of equivalent wavevectors, its frequency, speed and lifetime, and their joint share: branch 3 at q = (1/13, 0, 0), ×4, 48 cm⁻¹, 7.0 km/s, 9.9 ps, 8.2%; branch 1 at q = (1/13, 0, 1/3), ×8, 45 cm⁻¹, 3.8 km/s, 6.1 ps, 3.4%; branch 5 at q = (1/13, 1/13, 1/3), ×8, 88 cm⁻¹, 5.8 km/s, 2.6 ps, 2.8%; branch 1 at q = (1/13, 1/13, 1/3), ×8, 53 cm⁻¹, 3.9 km/s, 5.5 ps, 2.7%; branch 3 at q = (0, 0, 1/3), ×2, 62 cm⁻¹, 6.7 km/s, 4.0 ps, 2.3%; branch 1 at q = (1/13, 0, 0), ×4, 26 cm⁻¹, 3.8 km/s, 8.6 ps, 2.2%; branch 2 at q = (1/13, 1/13, 0), ×4, 41 cm⁻¹, 4.1 km/s, 8.1 ps, 2.1%; branch 3 at q = (1/13, 1/13, 0), ×4, 68 cm⁻¹, 6.6 km/s, 3.0 ps, 2.0%. The modes nearest Γ also stand for the longer waves that the mesh misses, so their shares, and those of the lowest frequencies, depend on the mesh. The four-phonon rates are sampled at random, so the lifetime and share of a mode that is scattered mostly that way can be far off.", "It would be 24% higher without four-phonon scattering, the same with one isotope of each element, and 1% lower by relaxation times, which treat every collision as resisting the flow. Tunnelling between modes gives 28% of it, or 0.67 W/(m K), which is left out of the shares of the heat above. Our own correction for the longest sound waves, which phono3py's mesh samples poorly, gives 10% of the conductivity. In grains of 100 nm, whose walls scatter every phonon, it is 2.17 W/(m K), or 91% as much. That includes 0.67 W/(m K) of tunnelling, which was calculated again with the walls' scattering added to the modes' widths. Of the heat in those grains, tunnelling aside, half is carried below 99 cm⁻¹ and nine tenths below 457, and the lowest three branches carry 46%. With tunnelling, the conductivity within such a grain is 2.57 W/(m K) along a, 2.57 along b and 1.37 along c. Tunnelling isn't calculated again for the mean values without four-phonon scattering and with one isotope of each element, but is held at 0.67 W/(m K).", "By the fitted force constants, the lowest optical mode at Γ is 77 cm⁻¹, moving the atoms mostly perpendicular to c, with 51% of its kinetic energy on Sr (25% on Sr3 and 16% on Sr1), 24% on O and 23% on Mn (14% on Mn1); and the lowest mode of the waves that double the cell, at A, is 11 cm⁻¹, moving the atoms mostly perpendicular to c, with 100% of its kinetic energy on O (100% on O6). Under 40 cm⁻¹ the fit can be off by tens of cm⁻¹, and can hide a weak instability. A mode can be low because its atoms are heavy, so these shares needn't show which atom is held most loosely.", "At 600 K its phonons are strongly damped. Heat then also shifts their frequencies, which is left out, and can change the value by a third or more.", "A separate calculation of its harmonic spectrum, by frozen waves, found no imaginary mode at its own wavevectors."]}, "run_times": {"this_property": ["Drawing of randomly displaced supercells: 2 s on 4 vCPUs (AMD EPYC).", "r²SCAN+U single point, 54 runs (spin-polarised): from 39 s (84 atoms, 12 k-points) to 2.4 min (140 atoms, 10 k-points) on 16 vCPUs (AMD EPYC), summing to 73 min.", "PBEsol+U single point (28 atoms, 32 k-points, spin-polarised): 25 s on 4 vCPUs (AMD EPYC).", "PBEsol+U single point, 2 runs (28 atoms, spin-polarised): 19 s (100 k-points) and 22 s (128 k-points) on 16 vCPUs (AMD EPYC).", "PBEsol+U relaxation (28 atoms, 64 k-points, spin-polarised, 6 steps): 34 s on 16 vCPUs (AMD EPYC).", "PBEsol+U single point with band energies, 2 runs (28 atoms, 100 k-points, spin-polarised): 19 s (bands at 5 k-points) and 66 s (bands at 94 k-points) on 16 vCPUs (AMD EPYC).", "PBEsol+U DFPT permittivity and Born charges with their ground state (28 atoms, 64 k-points, further k-points of its own for the field's response, spin-polarised): 1.7 min on 16 vCPUs (AMD EPYC).", "phono3py and FourPhonon, phonon Boltzmann transport with three-phonon scattering and randomly sampled four-phonon processes, after a fit of force constants to given forces (14 atoms, 507 three-phonon q-points): 3.9 min on 16 vCPUs (AMD EPYC).", "Together these used 22 vCPU-hours."]}}